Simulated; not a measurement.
{"formula": "NiPt2Zn3", "space_group": "P4/mmm", "property": "plasma frequency and Fermi velocity", "method": {"name": "r²SCAN", "program": "The DFT code and BoltzTraP2 26.3.1", "known_error": "In our tests on 28 metals, its plasma frequencies missed the measured ones by 13% in the median and were mostly too high, most of all in the magnets Fe and FeSn, at 1.7 and 2.6 times the measured."}, "notes": ["BoltzTraP2 interpolated the bands from 243 irreducible k-points. The sums over the Fermi surface are at 300 K, without spin–orbit coupling. The plasma frequency is Drude's, unscreened. All electrons are taken to have one mean free path λ, which isn't calculated. Correlations that make electrons heavier are left out."], "structure": {"cell": {"a": 2.838, "c": 9.913}, "sites": [["Ni", "1a", 0, 0, 0], ["Pt", "2g", 0, 0, 0.3229], ["Zn", "1d", 0.5, 0.5, 0.5], ["Zn", "2h", 0.5, 0.5, 0.1488]], "relaxed_in": "r²SCAN", "starting_structure": "a calculated one from the Alexandria database"}, "values": {"plasma_frequency_eV": 6.66, "rms_fermi_velocity_1e5_m_per_s": 9.81, "resistivity_times_mean_free_path_1e-16_ohm_m2": 11.4, "lowest_plasma_frequency_eV": 6.24, "highest_plasma_frequency_eV": 7.42, "resistivity_times_mean_free_path_along_best_axis_1e-16_ohm_m2": 9.52, "resistivity_times_mean_free_path_along_worst_axis_1e-16_ohm_m2": 12.7}, "ground_state": {"method": "r²SCAN", "program": "dft", "energy_above_hull_meV_per_atom": 22, "magnetic_order": "none"}, "notes_on_the_results": {"notes": ["The plasma frequency is 6.24 eV in the ab plane and 7.42 along c, with a root mean square of 6.66. On their own k-mesh, these sums have 0.23 states per eV and atom at the Fermi level.", "The resistivity times λ is 12.7 × 10⁻¹⁶ Ω m² in the ab plane and 9.52 along c, with a harmonic mean of 11.4."]}, "run_times": {"this_property": ["r²SCAN single point with band energies, 3 runs (6 atoms, 588 k-points): from 11 s (bands at 98 k-points) to 22 s (bands at 320 k-points) on 4 vCPUs (AMD EPYC), summing to 50 s.", "BoltzTraP2, band interpolation and Boltzmann transport, 2 runs (6 atoms, 7 bands): 15 s (243 irreducible k-points) and 20 s (98 irreducible k-points) on 4 vCPUs (AMD EPYC).", "Together these used 5.7 vCPU-minutes."]}}